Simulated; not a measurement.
{"formula": "TiAs", "space_group": "P6_3/mmc", "property": "surface energy and work function", "of": {"face": "(1 0 -1 0)", "termination": "As (out of Ti2As), with 2 Ti (out of Ti2As) at 1.05 Å and 2 As at 2.10 Å beneath it as cut"}, "method": {"name": "r²SCAN on a slab", "program": "dft", "known_error": "In our r²SCAN tests, work functions were 0.2 eV too low on average and up to 0.7 (37 faces of 16 crystals), and five elements' mean surface energies within 21% of measurement; compounds' are untested."}, "notes": ["The surface stress is rough: in our test on one face of a metal, it went from 0.8 to 1.9 N/m with the mesh and the thickness.", "The cut isn't flat, but goes round some atoms.", "The cut breaks 18.3 Ti–As (2.53 to 2.64 Å) bonds per nm², for the two new faces together.", "The slab is bare and stoichiometric. A learned potential (PET-OMat) chose its cut and starting positions, from which r²SCAN relaxed it. A reconstruction may have been missed, and no other thickness was tried."], "values": {"surface_energy_J_per_m2": 1.16, "work_function_eV": 4.38, "tensile_surface_stress_averaged_over_directions_N_per_m": 1.0, "outer_atoms_move_out_from_slab_middle_A": {"As": -0.12}}, "structure": {"cell": {"a": 3.643, "c": 12.026}, "sites": [["Ti", "4f", "1/3", "2/3", 0.6175], ["As", "2a", 0, 0, 0], ["As", "2c", "1/3", "2/3", 0.25]], "relaxed_in": "r²SCAN", "starting_structure": "a calculated one from the Materials Project", "slab": {"atoms": 32, "thickness_A": 12.6, "surface_cell": {"a": 3.64, "b": 12.03, "gamma": 90.0}}}, "ground_state": {"method": "r²SCAN", "program": "dft", "energy_above_hull_meV_per_atom": 0, "magnetic_order": "none"}, "run_times": {"this_property": ["The learned potential PET-OMat, first guess at the structure, which DFT may not use (8 atoms): 7 s on 4 vCPUs (AMD EPYC).", "The learned potential PET-OMat, screening and relaxations of candidate slabs, 3 runs (at most 112 atoms): from 29 s (1 face) to 2.7 min (13 faces) on 16 vCPUs (AMD EPYC), summing to 4.4 min.", "r²SCAN relaxation in a fixed cell, 3 runs (cell with vacuum): from 37 s (16 atoms, 60 k-points, 5 steps) to 1.9 min (64 atoms, 15 k-points, 6 steps) on 16 vCPUs (AMD EPYC), summing to 3.7 min.", "r²SCAN relaxation in a fixed cell (32 atoms, 30 k-points, cell with vacuum, 5 steps): 3.6 min on 4 vCPUs (Intel Xeon 6975P-C).", "r²SCAN single point, 3 runs: from 70 s (8 atoms, 1,575 k-points) to 3.9 min (32 atoms, 75 k-points, cell with vacuum) on 4 vCPUs (Intel Xeon), summing to 6.8 min.", "r²SCAN single point, 5 runs: from 28 s (16 atoms, 135 k-points, cell with vacuum) to 1.8 min (64 atoms, 40 k-points, cell with vacuum) on 16 vCPUs (AMD EPYC), summing to 4.9 min.", "Together these used 4.2 vCPU-hours.", "These runs were for 4 cuts of its faces together."]}}